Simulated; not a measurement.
{"formula": "NaTiSbO5", "space_group": "C2/c", "property": "relaxed structure and formation energy", "method": {"name": "r²SCAN", "program": "dft", "known_error": "On oxides and halides in our tests, it missed measured formation enthalpies by 0.07 eV per atom and volumes by 1% on average. Its competing phases and elements may have used any of our builds. Put on one zero, their energies agreed within 0.13 meV per atom in nine of ten, but about one magnetic run in fifty ended in another state."}, "notes": ["A learned potential took the relaxation's first steps, and DFT finished it. No distortion of lower symmetry was looked for, except any that an order of spins or orbitals brings, so the crystal may be unstable against one.", "The values with spin–orbit coupling rest on a further run, with no atom moved. All the others leave it out.", "The hull is built from a list of measured and predicted phases of these elements, in the same method. Most of those were relaxed by a learned potential and then loosely by DFT, which in a few left the potential's cell as it was.", "In our tests the cohesive energies of 22 transition metals missed by 0.4 eV per atom on average, and a compound carries its elements' errors in proportion.", "A label such as O1 counts that element's sites, in the structure's order.", "Our list of phases has no other structure of this formula, so none was compared.", "In a wide-gap oxide of Ti, V, Nb, Ta, Mo or W, the gap in r²SCAN is typically 0 to 15% below the measured edge of absorption, by our tests."], "structure": {"cell": {"a": 6.829, "b": 9.169, "c": 7.288, "beta": 113.37}, "sites": [["Na", "4e", 0, 0.3285, 0.25], ["Ti", "4e", 0, 0.6827, 0.25], ["Sb", "4a", 0, 0, 0], ["O", "4e", 0, 0.0772, 0.25], ["O", "8f", 0.1041, 0.1965, 0.6131], ["O", "8f", 0.1996, 0.4378, 0.9206]], "relaxed_in": "r²SCAN", "before_relaxation": {"source": "a calculated one from the Alexandria database", "space_group": "C2/c", "cell": {"a": 6.982, "b": 9.262, "c": 7.398, "beta": 113.83}, "sites": [["Na", "4e", 0, 0.3277, 0.25], ["Ti", "4e", 0, 0.6812, 0.25], ["Sb", "4a", 0, 0, 0], ["O", "4e", 0, 0.0775, 0.25], ["O", "8f", 0.0982, 0.1986, 0.6103], ["O", "8f", 0.1999, 0.4405, 0.9155]]}}, "values": {"formation_energy_eV_per_atom": -2.34, "energy_above_hull_meV_per_atom": 25, "cohesive_energy_eV_per_atom": 5.15, "band_gap_eV": 3.33, "gap_is_direct": false, "least_direct_gap_eV": 3.34, "density_g_per_cm3": 4.32, "volume_Å3_per_atom": 13.09, "magnetic_order": "none", "formation_energy_with_spin_orbit_eV_per_atom": -2.335, "band_gap_with_spin_orbit_eV": 3.33, "least_direct_gap_with_spin_orbit_eV": 3.34, "dimensions_of_bonding": 3, "is_polar": false, "nearest_neighbours_Å": {"Ti–O": 1.81, "Sb–O": 1.95, "Na–O": 2.3}, "neighbours": {"Na": "7 O at 2.30 to 2.74 Å", "Ti": "4 O at 1.81 Å [TiO₄ tetrahedron, angles 105 to 113°]", "Sb": "6 O (2 at 1.95, 2 at 1.98 and 2 at 1.99 Å) [SbO₆ octahedron, angles 86 to 94°]", "O1": "2 Sb at 1.95 Å (138° apart) and 1 Na at 2.30 Å", "O2": "1 Ti at 1.81 Å, 1 Sb at 1.99 Å (Ti–O–Sb 129°) and 2 Na at 2.49 and 2.74 Å", "O3": "1 Ti at 1.81 Å, 1 Sb at 1.98 Å (Ti–O–Sb 142°) and 1 Na at 2.58 Å"}, "shortest_distances_of_other_pairs_Å": {"Na–Ti": 3.25, "Ti–Sb": 3.43, "Na–Sb": 3.52, "Sb–Sb": 3.64}, "lowest_mixture_of_other_formulas": [{"formula": "NaSbO3", "space_group": "R-3", "share_of_atoms": 0.625, "formation_energy_eV_per_atom": -1.789, "structure_is_from": "the Materials Project"}, {"formula": "TiO2", "space_group": "I4_1/amd", "share_of_atoms": 0.375, "formation_energy_eV_per_atom": -3.326, "structure_is_from": "the Materials Project"}], "energy_above_that_mixture_meV_per_atom": 25}, "notes_on_the_results": {"notes": ["Through its 7 O, Na shares edges with 2 Na, 1 Ti and 4 Sb, and corners with 4 Ti. Through its 4 O, Ti shares an edge with 1 Na, and corners with 4 Na and 4 Sb. Through its 6 O, Sb shares edges with 4 Na, and corners with 4 Ti and 2 Sb (Sb–O–Sb 138°).", "The formation energy is relative to bcc Na, ω-Ti (lower in r²SCAN than its usual form), rhombohedral Sb and O₂ molecules.", "The TiO₂ in the mixture lies 14 meV per atom below its usual form, which is in space group P4_2/mnm (COD 9001681).", "No moments survive from a start with parallel spins.", "The band gap is indirect, from the zone-boundary point k = (0.5, 0.5, 0) to the zone-boundary point k = (0, 1, 0). The least direct gap lies at the zone-boundary point k = (0, 1, 0). Here k is in the reciprocal axes of the conventional cell."]}, "run_times": {"relaxation_and_ground_state": ["The learned potential PET-MAD, first guess at the structure, which DFT may not use (16 atoms): 9 s on 4 vCPUs (AMD EPYC).", "r²SCAN single point, 2 runs (16 atoms): 10 s (30 k-points) and 30 s (48 k-points, spin-polarised) on 4 vCPUs (Intel Xeon).", "r²SCAN single point (16 atoms, 192 k-points): 13 s on 16 vCPUs (Intel Xeon).", "r²SCAN relaxation (16 atoms, 48 k-points, 4 steps): 6 s on 16 vCPUs (Intel Xeon).", "r²SCAN single point with band energies (16 atoms, 48 k-points, bands at 119 k-points): 9 s on 16 vCPUs (Intel Xeon).", "r²SCAN single point with band energies, 2 runs (16 atoms, 48 k-points): 20 s (bands at 44 k-points) and 22 s (bands at 51 k-points) on 4 vCPUs (Intel Xeon).", "r²SCAN+SOC single point with band energies (16 atoms, 30 k-points, bands at 11 k-points): 13 s on 16 vCPUs (Intel Xeon).", "Together these used 17 vCPU-minutes."]}}